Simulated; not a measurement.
{"formula": "Ti2FeNiPd2Al2", "space_group": "P-4m2", "property": "Bader charges", "method": {"name": "r²SCAN, with Bader's analysis of the density", "program": "our DFT code", "known_error": "In our tests on over 100 crystals, our DFT code's and VASP's mean charges of an element differed by 0.01 e in the median, and by about 0.3 e at most, in perchlorates, where our DFT code's match a calculation with all the electrons."}, "notes": ["Sites are numbered by element in the order of the structure's list, and are given only where an element's atoms differ by 0.05 e or more.", "A Bader charge is not an oxidation state: in a salt it's usually smaller, and in an alloy it also counts how the atoms share the space.", "Our own script averages the atoms' charges, and gives any maximum of the density on a bond between two like atoms of a non-metal or metalloid to those atoms.", "Electrons between the atoms, as in an electride, count as an atom's unless the density has a maximum there.", "The remaining notes are on the crystal's structure and ground state.", "r²SCAN puts the magnetic metals Cr, Fe and Co too low in energy beside many of their compounds, so one that has been made can seem unstable, most of all where that element is among its competing phases.", "r²SCAN can give a metal moments that are too large, or that the real one lacks, and can choose the wrong order."], "values": {"mean_charges_e": {"Ti": 1.43, "Fe": -0.9, "Ni": -1.09, "Pd": -1.9, "Al": 1.47}, "charges_of_unlike_sites_e": {"Pd1": -1.93, "Pd2": -1.87}, "mean_basin_volumes_Å3": {"Ti": 9.6, "Fe": 16.1, "Ni": 16.3, "Pd": 21.6, "Al": 8.0}}, "structure": {"cell": {"a": 4.272, "c": 6.067}, "sites": [["Ti", "2g", 0, 0.5, 0.2493], ["Fe", "1a", 0, 0, 0], ["Ni", "1c", 0.5, 0.5, 0.5], ["Pd", "1b", 0.5, 0.5, 0], ["Pd", "1d", 0, 0, 0.5], ["Al", "2g", 0, 0.5, 0.7501]], "relaxed_in": "r²SCAN", "starting_structure": "a calculated one from the Open Quantum Materials Database"}, "ground_state": {"method": "r²SCAN", "program": "our DFT code", "energy_above_hull_meV_per_atom": 26, "magnetic_order": "antiferromagnetic"}, "run_times": {"this_property": ["Our DFT code, r²SCAN single point with Bader charges (16 atoms, 392 k-points, spin-polarised): 65 s on 16 vCPUs (AMD EPYC)."]}}